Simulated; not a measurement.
{"formula": "LiPrTiO4", "space_group": "P4/nmm", "property": "effective masses", "method": {"name": "r²SCAN without spin–orbit coupling or phonons, as the bare bands' conductivity masses, averaged over each edge's carriers at 300 K", "program": "Our DFT code and BoltzTraP2 26.3.1", "known_error": "We have no test with 4f electrons in the core, and in our tests against HSE06 with spin–orbit coupling, r²SCAN's mean masses were 8% off for the electrons of 12 semiconductors and 13% off for the holes of nine, which were mostly too light."}, "notes": ["A carrier's mass is the harmonic mean over directions.", "The distance to the next band is the least at one k-point, among the states within 0.1 eV of the edge.", "Real 4f levels, which are left out, can lie within the gap, and then take the place of a band edge.", "Values are capped at 50 mₑ. A heavier mass is only rough, and the interpolation's noise can make it far too light.", "The remaining notes are on the crystal's structure and ground state.", "Pr is calculated as trivalent, with its 4f electrons held in the core, so their moment and levels are left out. Its PAW file is pslibrary's, regenerated with an added f projector that was set by agreement with VASP.", "Pr's filled 4f level can really lie above the anions' bands, and narrow the gap greatly.", "The gap in r²SCAN is usually too narrow, unless a real 4f level lies inside it."], "values": {"electron_mass_mₑ": 0.92, "electron_masses_by_direction_mₑ": {"in the ab plane": 0.61, "along c": "over 50"}, "electron_density_of_states_mass_mₑ": 2.4, "effective_density_of_conduction_states_at_300_K_per_cm3": 9.6e+19, "conduction_bottom_at": "Γ", "distance_to_the_next_conduction_band_eV": 0.0, "hole_mass_mₑ": 2.6, "hole_masses_by_direction_mₑ": {"in the ab plane": 1.8, "along c": "over 50"}, "hole_density_of_states_mass_mₑ": 6.0, "effective_density_of_valence_states_at_300_K_per_cm3": 3.7e+20, "valence_top_at": "A", "distance_to_the_next_valence_band_eV": 0.0}, "structure": {"origin_choice": 2, "cell": {"a": 3.724, "c": 12.213}, "sites": [["Li", "2a", 0.75, 0.25, 0], ["Pr", "2c", 0.25, 0.25, 0.3822], ["Ti", "2c", 0.25, 0.25, 0.7945], ["O", "2c", 0.25, 0.25, 0.5771], ["O", "2c", 0.25, 0.25, 0.9401], ["O", "4f", 0.75, 0.25, 0.2458]], "relaxed_in": "r²SCAN", "starting_structure": "a calculated one, made by putting other elements into a structure from the Materials Project or the Crystallography Open Database and relaxing it with the learned potential PET-OMat"}, "ground_state": {"method": "r²SCAN", "program": "our DFT code", "energy_above_hull_meV_per_atom": 10, "magnetic_order_without_4f_moments": "none"}, "notes_on_the_results": {"notes": ["Electrons, whose edge lies at Γ: 0.61 mₑ in the ab plane and 2900 along c, with a harmonic mean of 0.92. Their density-of-states mass, with all bands and valleys, is 2.44 mₑ. At the edge's own wavevector, the next band lies 0.01 eV higher. Among the states within 0.1 eV of the edge, that vertical distance falls to zero.", "Holes, whose edge lies at A: 1.78 mₑ in the ab plane and 51 along c, with a harmonic mean of 2.63. Their density-of-states mass, with all bands and valleys, is 6.01 mₑ. Two bands meet at the edge, to within 5 meV."]}, "run_times": {"this_property": ["Our DFT code, r²SCAN single point with band energies, 2 runs (14 atoms, 50 k-points): 8 s (bands at 45 k-points) and 8 s (bands at 1 k-point) on 4 vCPUs (Intel Xeon).", "Our DFT code, r²SCAN single point with band energies, 4 runs (14 atoms, 50 k-points): from 6 s (bands at 183 k-points) to 20 s (bands at 320 k-points) on 16 vCPUs, summing to 46 s.", "BoltzTraP2, band interpolation and Boltzmann transport (14 atoms, 7 bands, 397 irreducible k-points): 6 s on 4 vCPUs (AMD EPYC).", "Together these used 14 vCPU-minutes."]}}